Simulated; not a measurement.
{"formula": "MnCo5Ge3", "space_group": "P6_3/mcm", "property": "electric field gradients and quadrupole couplings", "method": {"name": "r²SCAN", "program": "dft", "known_error": "In our tests on 74 crystals, none a known magnet or with a U, 83 quadrupole couplings lay typically 10% from the measured ones, but small ones can be far off, and in four salts with nearly degenerate d orbitals Fe's Mössbauer splittings were mostly 1.6 to 3 times too large."}, "notes": ["The gradients are for atoms at rest. Vzz is the tensor's principal value of largest size. A coupling is the size of eQVzz/h, for the isotope's tabulated quadrupole moment Q (Stone, IAEA, INDC(NDS)-0833, 2021). A site's number counts its element's sites in the structure's order.", "The remaining notes are on the crystal's structure and ground state.", "r²SCAN puts the magnetic metals Cr, Fe and Co too low in energy beside many of their compounds, so one that has been made can seem unstable, most of all where that element is among its competing phases.", "r²SCAN can give a metal moments that are too large, or that the real one lacks, and can choose the wrong order."], "caution": "Some of these results are doubtful; see the notes after them.", "values": {"sites": {"Mn": {"Vzz_1e21_V_per_m2": -1.6, "asymmetry": 0.0, "isotope": "55Mn", "quadrupole_coupling_size_MHz": 12.8, "highest_NQR_line_MHz": 3.83}, "Co1": {"Vzz_1e21_V_per_m2": -1.74, "asymmetry": 0.0, "Vzz_axis": "along c (towards a neighbouring Co)", "isotope": "59Co", "quadrupole_coupling_size_MHz": 17.7, "highest_NQR_line_MHz": 3.79}, "Co2": {"Vzz_1e21_V_per_m2": -4.51, "asymmetry": 0.91, "Vzz_axis": "at right angles to c", "isotope": "59Co", "quadrupole_coupling_size_MHz": 45.8, "highest_NQR_line_MHz": 8.95}, "Ge": {"Vzz_1e21_V_per_m2": 8.05, "asymmetry": 0.25, "isotope": "73Ge", "quadrupole_coupling_size_MHz": 38.2, "highest_NQR_line_MHz": 6.33}}}, "structure": {"cell": {"a": 6.986, "c": 5.046}, "sites": [["Mn", "2b", 0, 0, 0], ["Co", "4d", "1/3", "2/3", 0], ["Co", "6g", 0.3182, 0, 0.25], ["Ge", "6g", 0.6503, 0, 0.25]], "relaxed_in": "r²SCAN", "starting_structure": "a calculated one from the Alexandria database"}, "ground_state": {"method": "r²SCAN", "program": "dft", "energy_above_hull_meV_per_atom": 149, "magnetic_order": "ferrimagnetic", "kind_of_order_is_decided_in_this_method": false}, "notes_on_the_results": {"notes": ["By Löwdin's projections, Co1's d orbitals hold 7.87 electrons, and dxy + dx²−y² − (dxz + dyz)/2 − dz² is +0.02, with z along the axis of Vzz; Co2's d orbitals hold 8.04 electrons, and dxy + dx²−y² − (dxz + dyz)/2 − dz² is −0.07, with z along the axis of Vzz. These counts move charge from anions to cations, so they compare only between sites with like neighbours, and to about 0.03 electron. A positive imbalance makes Vzz more positive, but uneven p orbitals, which aren't counted, often outweigh it.", "At Mn and Ge, a coarser mesh of k-points may change the gradient by up to a quarter, or by 0.04 × 10²¹ V/m² where it is small.", "The gradients are those of the magnetic state, whose order, uneven filling of the orbitals or slight distortion can give a site a gradient or an asymmetry that the structure's symmetry forbids. Where it makes a site's atoms differ, the largest is given. Vzz runs from −1.74 to +0.68 at Co1. An NQR line leaves out the hyperfine field of that order, which would split it.", "Where the asymmetry is near 1, Vzz's sign and axis say little.", "The remaining notes are on the crystal's structure and ground state.", "The magnetic order is undecided, since the lowest states are too close to rank with confidence.", "In its magnetic order, a distortion shifts atoms by up to 0.06 Å, which is averaged out in the structure that is given."]}, "run_times": {"this_property": ["r²SCAN single point with electric field gradients, 2 runs (18 atoms, spin-polarised): 92 s (490 k-points) and 2.2 min (1,053 k-points) on 16 vCPUs (AMD EPYC).", "r²SCAN single point (18 atoms, 490 k-points, spin-polarised): 1.7 min on 16 vCPUs (AMD EPYC).", "Together these used 88 vCPU-minutes."]}}